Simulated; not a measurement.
{"material": "A free film of monoclinic (P2₁/c) ZrO2 with (111) faces, 5 layers of cations thick, at its crystal's own lattice, with 4 × (H2O taken up) on each face of the cell", "series": ["A free film of monoclinic (P2₁/c) ZrO2 with (111) faces, 5 layers of cations thick, at its crystal's own lattice, with both faces ended alike. What changes is the ending.", "A free film of a compound in the phase monoclinic (P2₁/c) with (111) faces, 5 layers of cations thick, at its crystal's own lattice, with 4 × (H2O taken up) on each face of the cell. What changes is the compound.", "A free film of ZrO2 with faces that come from the fluorite cube's {111}, 5 layers of cations thick, at its crystal's own lattice, with 4 × (H2O taken up) on each face of the cell. What changes is the phase and its face.", "A free film of monoclinic (P2₁/c) ZrO2 with (111) faces, 5 layers of cations thick, at its crystal's own lattice, with n × (H2O taken up) on each face of the cell. What changes is the number n.", "A free film of monoclinic (P2₁/c) ZrO2 with (111) faces, at its crystal's own lattice, with 4 × (H2O taken up) on each face of the cell. What changes is the thickness."], "method": "Plane-wave PAW DFT in VASP 6.6.1, with static nuclei and a 600 eV cutoff, on a neutral periodic film of Zr20O48H16 with 14 Å of vacuum and a dipole correction. It was cut from the crystal's r²SCAN+rVV10 structure (indexed on a cell of 5.130, 5.234 and 5.291 Å at 90.0°, 99.1° and 90.0°), with a face of 7.328 × 7.442 Å at 115.0°. Energies are on a 1×2 k-mesh that is shifted off Γ. Levels are on a 2×2 one with Γ, which can miss a band's edge, and so are HSE06's energies, as differences from r²SCAN+rVV10's. One-shot HSE06 is HSE06's energy and levels on r²SCAN+rVV10's orbitals, without self-consistency. There is no vibrational energy, substrate or electrode. The learned potential PET-MAD, with an electrostatic term of ours, relaxed 723 arrangements of a face on 1 cut of the crystal, with the inside held, and then 48 whole films. It also relaxed 3 starts made from the forms that like films take at another thickness or strain, in a smaller cell or in a like compound. With steps from PET-MAD, r²SCAN+rVV10 relaxed 4 structures, and this is the lowest that keeps the phase. The others ended +0.06, +0.10 and +0.11 eV from it. No larger cell was searched, and no other phase unless this film or a like one fell into it. Every atom was free, with no symmetry. The other functionals' values are single points on that structure and on its crystal's. By our own marks, a film keeps its phase if at most a twentieth of its middle layers' bonds break, as few are new, and as vectors they lie within 0.42 Å of the crystal's on average. A bond that moves by over 1.2 Å counts as broken.", "known_errors": ["r²SCAN+rVV10's adsorption energies of water, with no vibrations, against 10 heats measured on oxides' powders: 39% off on average (our mark is 25%), and 10 are too large in size; the changes between them are 59% off (mark 50%), and 26 of 33 go the right way. This missed our marks.", "r²SCAN+rVV10's adsorption energies of water and ammonia, with no vibrations, against 6 from thermal desorption off single faces of TiO2 and MgO: 24% off on average (our mark is 25%), and 5 are too large in size; the changes between them are 40% off (mark 50%), and 6 of 6 go the right way. This met our marks.", "r²SCAN+rVV10's surface energies with water, against 7 measured on powders: 62% off on average (our mark is 25%), and 0 are too large in size; the changes between them are 92% off (mark 50%), and 13 of 17 go the right way. This missed our marks.", "The crystals' ionisation energies in HSE06, one-shot or self-consistent, against 9 from photoemission on oxides and GaN: 7% off on average (our mark is 10%), and 3 are too large in size; the changes between them are 71% off (mark 50%), and 24 of 27 go the right way. This missed our marks.", "A search with twice the effort, from another seed, found a lower form, by over 0.02 J/m², in 3 of 34 films with an ending or moved ions that keep their phase. The largest gain was 0.09 J/m², or 8% of their mean surface energy.", "The records give the forms so found, but a film with no such start may have missed as much.", "With hydrogen on the faces, the levels depend on which of several nearly tied arrangements is lowest. In 33 of our first 94 watered films with several forms, those within 0.1 eV of each other differed by over 0.5 eV in the vacuum's step, and by up to 1.9 eV, or 30% of an ionisation energy.", "In PBEsol, Quantum ESPRESSO's energies for each area differ from VASP's by 1.1% on average, in 82 of our bare films.", "On average over the 319 of our bare ZrO2 films that had both, one-shot HSE06 differs from self-consistent HSE06 by 0.2% in the energy for each area, +0.05 eV (+0.6%) in the ionisation energy and +0.12 eV (+2.4%) in the gap."], "thickness_at_the_crystal's_density_nm": 1.42, "r²SCAN+rVV10_phase": "Of the 56 bonds that its middle has as cut, it has broken 0, and it has made 0 new. As vectors they lie 0.05 Å from the crystal's. The coordination there is 6.7. So it keeps its phase.", "energies": {"about": "The film's energy over that of its crystal and the gases, for the area of its two faces, so it's their mean. The cell takes up 8 H2O, as free molecules at 0 K.", "surface_energy_J_per_m2": {"r²SCAN+rVV10": -0.164, "r²SCAN": -0.193, "PBEsol": -0.229, "LDA": -0.511, "one-shot HSE06": -0.07}, "the_compound's_usual_phase": "monoclinic (P2₁/c)", "the_film's_energy_over_that_phase's_crystal_and_the_gases_meV_per_cation": {"r²SCAN+rVV10": -50.5, "r²SCAN": -59.6, "PBEsol": -70.7, "LDA": -157.5, "one-shot HSE06": -21.7}, "coverage": "8.09 × (H2O taken up) per nm²", "energy_of_the_change_from_the_bare_film_eV": {"for": "each (H2O taken up)", "r²SCAN+rVV10": -1.332, "r²SCAN": -1.183, "PBEsol": -1.166, "LDA": -1.565, "one-shot HSE06": -1.012, "methods_agree_on_the_sign": "yes"}}, "r²SCAN+rVV10_stress": {"about": "The film's stress beyond its crystal's, as the mean of its two faces. It's positive where a face would shrink, and x is along the cell's first axis.", "surface_stress_N_per_m": {"xx": 1.25, "yy": -0.61, "xy": -0.39}}, "levels_eV": {"the_top's_vacuum_over_the_bottom's": {"r²SCAN+rVV10": 0.0, "r²SCAN": 0.0, "PBEsol": 0.0, "LDA": 0.0}, "about_the_edges": "Against the vacuum beside each face. The film's own edges are its last filled and first empty levels, wherever in the film they lie. The crystal's edges are those of the bulk, placed by the mean potential at the middle layers' cations, so they leave out surface states and confinement.", "the_film's_own_edges": {"r²SCAN+rVV10": {"top": {"ionisation_energy": 6.42, "electron_affinity": 2.11}, "bottom": {"ionisation_energy": 6.41, "electron_affinity": 2.11}, "gap": 4.3}, "one-shot HSE06": {"top": {"ionisation_energy": 7.15, "electron_affinity": 1.67}, "bottom": {"ionisation_energy": 7.14, "electron_affinity": 1.67}, "gap": 5.48}}, "the_crystal's_edges": {"r²SCAN+rVV10": {"top": {"ionisation_energy": 6.41, "electron_affinity": 2.26}, "bottom": {"ionisation_energy": 6.4, "electron_affinity": 2.26}, "gap": 4.15}, "one-shot HSE06": {"top": {"ionisation_energy": 7.14, "electron_affinity": 1.83}, "bottom": {"ionisation_energy": 7.13, "electron_affinity": 1.82}, "gap": 5.31}}, "change_in_the_crystal's_ionisation_energy_from_the_bare_film_as_the_faces'_mean": {"r²SCAN+rVV10": -0.8, "one-shot HSE06": -0.8, "methods_agree_on_the_sign": "yes"}}, "r²SCAN+rVV10_structure": {"about": "Coordinations are Hoppe's effective ones, with their weighted bond lengths. An anion's charge is Bader's, with its hydrogens'. A face's anions are those down to 1.2 Å under its outer layer of cations.", "space_group_within_0.05_A": "P-1", "its_cut_leaves_two_like_faces": true, "the_crystal": {"coordination": 6.7, "bond_A": 2.143, "bader_charge_e": 2.67, "anions": ["4 O on 3 cations at 2.10 Å, -1.31 e", "4 O on 4 cations at 2.21 Å, -1.36 e"]}, "layers_of_cations_from_the_top": {"coordination": [6.7, 6.7, 6.7, 6.7, 6.7], "bond_A": [2.145, 2.14, 2.141, 2.14, 2.145], "bader_charge_e": [2.68, 2.67, 2.67, 2.67, 2.68]}, "spacings_between_them_A": [2.846, 2.845, 2.845, 2.845], "their_changes_from_the_crystal's_percent": [0.3, 0.2, 0.2, 0.2], "each_face's_anions_and_any_foreign_ones_inside": {"top": ["4 O on 3 cations at 2.12 Å, -1.31 e", "2 O on 4 cations at 2.19 Å, -1.35 e", "2 OH on 1 cation at 2.13 Å, -0.70 e", "2 OH on 2 cations at 2.17 Å, -0.70 e", "2 OH2 on 1 cation at 2.40 Å, +0.01 e"], "bottom": ["4 O on 3 cations at 2.12 Å, -1.31 e", "2 O on 4 cations at 2.19 Å, -1.35 e", "2 OH on 1 cation at 2.13 Å, -0.70 e", "2 OH on 2 cations at 2.17 Å, -0.70 e", "2 OH2 on 1 cation at 2.40 Å, +0.01 e"]}, "cell_A": [[7.328, 0.0, 0.0], [-3.15, 6.743, 0.0], [0.0, 0.0, 30.4]], "fractional_positions": {"H": "0.0060 0.1221 0.7703; 0.8693 0.8978 0.7694; 0.7808 0.4284 0.7677; 0.2618 0.7343 0.7635; 0.0384 0.7125 0.7612; 0.5333 0.6081 0.7535; 0.4308 0.2787 0.7496; 0.5025 0.8615 0.7283; 0.0583 0.2885 0.2716; 0.1316 0.8727 0.2501; 0.0272 0.5422 0.2464; 0.5226 0.4379 0.2387; 0.2992 0.4160 0.2364; 0.7804 0.7214 0.2322; 0.6924 0.2535 0.2306; 0.5550 0.0293 0.2297", "O": "0.8673 0.0266 0.7663; 0.1803 0.8100 0.7596; 0.7700 0.5346 0.7514; 0.4247 0.6359 0.7416; 0.3168 0.2324 0.7300; 0.9912 0.3516 0.7139; 0.5349 0.9909 0.7126; 0.9433 0.8477 0.6972; 0.1819 0.6794 0.6701; 0.5737 0.5128 0.6654; 0.1361 0.1739 0.6568; 0.7631 0.2646 0.6486; 0.6999 0.9060 0.6323; 0.3461 0.0061 0.6244; 0.8975 0.6479 0.6163; 0.3009 0.5028 0.6113; 0.5348 0.3306 0.5760; 0.9395 0.1799 0.5708; 0.4863 0.8253 0.5627; 0.1407 0.9301 0.5540; 0.0586 0.5630 0.5387; 0.7129 0.6667 0.5313; 0.2608 0.3175 0.5231; 0.6633 0.1601 0.5171; 0.8983 0.9910 0.4828; 0.3007 0.8336 0.4768; 0.8486 0.4843 0.4686; 0.5031 0.5882 0.4612; 0.4207 0.2209 0.4459; 0.0752 0.3257 0.4372; 0.6220 0.9713 0.4292; 0.0266 0.8203 0.4239; 0.2605 0.6481 0.3886; 0.6638 0.5027 0.3836; 0.2152 0.1447 0.3756; 0.8617 0.2448 0.3676; 0.7978 0.8859 0.3514; 0.4248 0.9765 0.3431; 0.9875 0.6380 0.3345; 0.3790 0.4710 0.3298; 0.6178 0.3028 0.3028; 0.0261 0.1592 0.2873; 0.5699 0.7987 0.2860; 0.2450 0.9183 0.2699; 0.1359 0.5144 0.2583; 0.7904 0.6148 0.2485; 0.3807 0.3404 0.2403; 0.6939 0.1244 0.2337", "Zr": "0.2489 0.9783 0.6901; 0.8316 0.0670 0.6887; 0.2867 0.4625 0.6859; 0.8541 0.5313 0.6839; 0.6238 0.6440 0.5998; 0.1834 0.7139 0.5954; 0.6521 0.1168 0.5909; 0.2155 0.1898 0.5880; 0.9843 0.3047 0.5046; 0.5476 0.3751 0.5028; 0.0139 0.7760 0.4971; 0.5772 0.8465 0.4953; 0.3460 0.9613 0.4119; 0.9093 0.0340 0.4090; 0.3780 0.4372 0.4045; 0.9377 0.5068 0.4001; 0.7067 0.6189 0.3160; 0.2741 0.6877 0.3140; 0.7292 0.0833 0.3113; 0.3121 0.1721 0.3099"}}, "run_times": ["a crystal's r²SCAN+rVV10 relaxation in VASP, with steps from PET-MAD (12 atoms): 274 s on 16 vCPUs (AMD EPYC).", "a search of the faces with the learned potential PET-MAD, 5 runs (60 to 84 atoms): 219 to 875 s each on 16 vCPUs (AMD EPYC, Intel Xeon).", "a film's r²SCAN+rVV10 relaxation in VASP, with steps from PET-MAD, 5 runs (60 to 84 atoms): 709 to 1,757 s each on 16 vCPUs (AMD EPYC, Intel Xeon).", "relaxations with the learned potential PET-MAD, 3 runs (60 to 84 atoms): 36 to 79 s each on 8 vCPUs (AMD EPYC).", "a film's single points in VASP, in r²SCAN+rVV10, r²SCAN, PBEsol and the LDA, with Bader's charges by critic2, 2 runs (60 to 84 atoms): 962 to 1,958 s each on 16 vCPUs (AMD EPYC, Intel Xeon).", "a film's one-shot HSE06 single point in VASP, after one in r²SCAN+rVV10 (84 atoms): 2,932 s on 32 vCPUs (Intel Xeon).", "a crystal's single points in VASP, in r²SCAN+rVV10, r²SCAN, PBEsol and the LDA, with Bader's charges by critic2 (12 atoms): 274 s on 8 vCPUs (AMD EPYC).", "a crystal's one-shot HSE06 single point in VASP, after one in r²SCAN+rVV10, 2 runs (12 atoms): 165 to 197 s each on 8 vCPUs (AMD EPYC, Intel Xeon).", "a crystal's single points in VASP, in r²SCAN+rVV10, r²SCAN, PBEsol and the LDA, with Bader's charges by critic2 (12 atoms): 179 s on 16 vCPUs (AMD EPYC).", "a film's one-shot HSE06 single point in VASP, after one in r²SCAN+rVV10 (60 atoms): 1,140 s on 16 vCPUs (AMD EPYC).", "a molecule's r²SCAN+rVV10 relaxation in VASP, and its single points in the other functionals (3 atoms): 457 s on 16 vCPUs (AMD EPYC)."]}